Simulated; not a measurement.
{"formula": "LaAg3F12", "space_group": "R-3c", "property": "orbital make-up of the electronic states", "method": {"name": "r²SCAN, with Löwdin's projections of the states", "program": "our DFT code", "known_error": "In our tests on 61 crystals, our DFT code and VASP agreed within 0.05 eV on a centre and 1 point on a share nine times in ten, but another choice of orbitals often changes a share by 10 to 60% of itself, and typically moves a centre by 0.1 eV, or by 0.3 for an early metal's d and 0.7 for a metal's p."}, "notes": ["Our DFT code projects the states on free atoms' orbitals, made orthogonal by Löwdin's method, and our own script averages over energy, so counts and shares are approximate.", "A shell's centre is the mean energy of the middle 80% of its filled states, over all its element's atoms, and its marks are the means around their 10% and 90% points. Its count includes its share of the bonds, so a formally empty shell has one too.", "What a shell has below the lowest energy that is counted, as in the 2s bands of N, O and F, is left out, so its count can be short.", "Energies are from the valence-band top, and states are counted down to −12 eV. A shell may have gaps between its marks, so its centre is a mean and needn't be a level. Weight in a distant band can pull a mark far out, and the centre too.", "The shares of the highest filled and the lowest empty state are means over any states that are degenerate with them. Those within 0.3 eV can differ, since a flatter band nearby can outweigh that state.", "The rest of the states lies in shells that aren't named, such as most elements' outer s, or in no orbital, as between the atoms. Most metals' empty p shells aren't projected on, so their neighbours' counts and shares take in part of that weight.", "The d shell of La is wide enough to take in part of the neighbours' states, so its weight in the filled states can be too high.", "The f shell of La is empty in the free atom, so its count is mixed in from other states, and its weight in the filled states depends much on the projection.", "The remaining notes are on the crystal's structure and ground state.", "In our tests on oxides and fluorides of Cu or Ag that is beyond divalent, the gap in r²SCAN was typically 45 to 65% narrower than HSE06's, which may itself be too wide."], "structure": {"cell": {"a": 10.047, "c": 14.808}, "sites": [["Ag", "18e", 0.3595, 0, 0.25], ["La", "6a", 0, 0, 0.25], ["F", "36f", 0.0446, 0.5191, 0.4211], ["F", "36f", 0.08, 0.1758, 0.5954]], "relaxed_in": "r²SCAN", "starting_structure": "a calculated one from the Alexandria database"}, "values": {"filled_shells": {"Ag 4d": {"electrons_per_atom": 8.9, "centre_eV": -2.86, "lower_mark_eV": -5.2, "upper_mark_eV": -0.4}, "La 5d": {"electrons_per_atom": 0.8, "centre_eV": -2.74, "lower_mark_eV": -5.1, "upper_mark_eV": -0.9}, "La 4f": {"electrons_per_atom": 0.2, "centre_eV": -1.96, "lower_mark_eV": -4.3, "upper_mark_eV": -0.5}, "F 2p": {"electrons_per_atom": 5.5, "centre_eV": -1.99, "lower_mark_eV": -4.6, "upper_mark_eV": -0.3}}, "shares_within_0.3_eV_of_the_valence_band_top_percent": {"F 2p": 74, "Ag 4d": 25, "the rest": 1}, "shares_within_0.3_eV_of_the_conduction_band_bottom_percent": {"F 2p": 52, "Ag 4d": 44, "La 5d": 1, "the rest": 3}, "shares_of_the_highest_filled_state_percent": {"F 2p": 75, "Ag 4d": 24, "the rest": 1}, "shares_of_the_lowest_empty_state_percent": {"F 2p": 51, "Ag 4d": 44, "La 5d": 1, "the rest": 4}}, "ground_state": {"method": "r²SCAN", "program": "our DFT code", "energy_above_hull_meV_per_atom": 39, "magnetic_order": "none"}, "notes_on_the_results": {"notes": ["The remaining notes are on the crystal's structure and ground state.", "The crystal's relaxation began in space group R3c with 32 atoms in the primitive cell, and ended within 0.03 Å of the higher symmetry of space group R-3c."]}, "run_times": {"this_property": ["Our DFT code, r²SCAN single point with density of states (32 atoms, 4×4×4 k-mesh, 8×8×8 k-mesh for the density of states): 3.0 min on 16 vCPUs (Intel Xeon)."]}}